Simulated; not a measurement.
{"formula": "Li2PdP4O12", "space_group": "P-1", "property": "refractive index and optical absorption", "method": {"name": "r²SCAN by independent particles, moved to HSE06's gap, without excitons, local fields, phonons or spin–orbit coupling", "program": "dft", "known_error": "In our tests on 54 crystals with direct gaps over 1.2 eV, it missed the refractive index measured below the gap by 3% on average, while Abbe numbers were about a quarter too high, and absorption near the edge was often only half the measured."}, "notes": ["If this gap lies between the filled and the empty d levels of Pd, excitations within that shell can absorb light far below it.", "The onsets share the error of HSE06's gap. We have no test on such crystals, and in our tests on nine compounds of Pd, Pt or Ir without moments, none an oxide, fluoride or chloride, HSE06 missed the measured gap by 0.3 eV on average, either way.", "Coordinates of k are in the reciprocal axes of the conventional cell.", "The remaining notes are on the crystal's structure and ground state.", "In our tests on compounds of Rh, Ir, Pd, Pt or Au with oxygen or a halogen, the gap in r²SCAN was typically 30 to 50% narrower than HSE06's, which may itself be too wide."], "caution": "Some of these results are doubtful; see the notes after them.", "values": {"refractive_index_at_long_wavelengths": 1.64, "electronic_permittivity": 2.68, "refractive_index_at_589_nm": 1.66, "refractive_index_at_589_nm_by_polarisation": {"at 49° from a": 1.58, "at 52° from c": 1.66, "at 42° from a": 1.73}, "birefringence_at_long_wavelengths": 0.129, "birefringence_at_589_nm": 0.145, "abbe_number": 47, "onset_of_direct_absorption_at_1_per_μm_eV": 4.16, "onset_above_band_gap_eV": 0.06, "onset_of_direct_absorption_at_10_per_μm_eV": 5.47, "direct_absorption_at_589_nm_per_μm": 0, "efficiency_of_an_ideal_solar_cell_0.5_μm_thick_by_direct_absorption_percent": 0.0}, "structure": {"cell": {"a": 5.218, "b": 6.974, "c": 7.1, "alpha": 108.27, "beta": 94.09, "gamma": 106.17}, "sites": [["Li", "2i", 0.354, 0.2823, 0.4336], ["Pd", "1a", 0, 0, 0], ["P", "2i", 0.132, 0.5722, 0.7723], ["P", "2i", 0.3246, 0.7873, 0.2082], ["O", "2i", 0.0468, 0.6649, 0.2606], ["O", "2i", 0.0532, 0.2912, 0.2029], ["O", "2i", 0.2891, 0.9936, 0.1992], ["O", "2i", 0.2982, 0.5612, 0.6122], ["O", "2i", 0.3242, 0.6403, 0.9836], ["O", "2i", 0.4361, 0.1932, 0.6575]], "relaxed_in": "r²SCAN", "starting_structure": "a guess, made by putting other elements into another crystal's structure, and relaxing or resizing it with learned potentials"}, "ground_state": {"method": "r²SCAN", "program": "dft", "energy_above_hull_meV_per_atom": 0, "magnetic_order": "none"}, "notes_on_the_results": {"notes": ["Every transition is moved up by 1.79 eV, which makes the least direct gap 4.12 eV, as in HSE06. The band gap in HSE06 is 4.09 eV, and without phonons nothing is absorbed between the two.", "The transition across r²SCAN's least direct gap, at the zone-boundary point k = (0, 0, 0.5), is forbidden or nearly so: its Kane energy 2|p|²/m is under 0.01 eV. No transition at that point up to 3.0 eV higher has a mean Kane energy of 1 eV.", "Some polarisation reaches 1 per μm at 4.13 eV, but from 4.45 to 4.89 eV none does, and only at 5.52 eV do they all. The first polarisation lies at 17° from b and the last at 47° from c, 63° apart. In between, the strongest absorption falls back to 0.00 per μm, at 4.61 eV.", "Up to 11 eV, the mean ε₂, smoothed by 0.1 eV, has peaks of 2.1 at 5.6 eV, 1.5 at 6.9 eV, 0.81 at 8.7 eV and 1.3 at 9.8 eV.", "Spin–orbit coupling, which is left out, narrows the band gap by 0.06 eV, and may move the onsets by as much.", "A weaker band lies below the main absorption, and the onset at 1 per μm may be either's."]}, "run_times": {"this_property": ["HSE06 single point with band energies (19 atoms, 45 k-points, bands at 8 k-points): 36 s on 16 vCPUs (Intel Xeon).", "r²SCAN single point with independent-particle optics (19 atoms, 80 k-points, 40-point k-mesh for the optics, 116 bands, k·p interpolation between the k-points): 32 s on 16 vCPUs (Intel Xeon).", "r²SCAN single point with independent-particle optics (19 atoms, 80 k-points, 1 k-point for the optics, 32 empty bands): 7 s on 16 vCPUs (AMD EPYC).", "Together these used 20 vCPU-minutes."]}}